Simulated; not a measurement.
{"property": "XPS core-level shifts at a defect", "host": "α-Al₂O₃", "formula": "Al2O3", "space_group": "R-3c", "defect": "an interstitial C", "symbol": "C_i(+2)", "charge": 2, "series": ["Core-level shifts of C in α-Al₂O₃", "Core-level shifts of the host's atoms around an interstitial guest in α-Al₂O₃"], "method": "Every value is calculated by DFT, and not measured, in the plane-wave PAW program VASP 6.6.1. The cell has 190 sites, on a lattice from r²SCAN in our DFT code, with one mean-value k-point, a cutoff of 410 eV and the PAW files Al_GW, C and O. The start is the lowest state of this charge in an earlier search of many sites, shapes and spins, in r²SCAN and HSE06. Its relaxation is in the meta-GGA r²SCAN, as a closed shell. That state's bonds, charges and core levels are used to choose at most three atoms, within 5.5 Å of the defect. On that structure, r²SCAN, the screened hybrid HSE06 and the GGA PBEsol give each one's binding energy as the difference of two total energies (ΔSCF), without and with a whole core hole. Its electron leaves the cell, the valence electrons relax, and the atoms and the other core electrons are held. The hole has no spin, and there is no spin–orbit coupling. Such an energy holds a constant of the PAW file, so only its shift is given, from a reference in the same supercell. Our own code aligns each cell with the perfect one by its far atoms' core levels, and takes out the potential of a charged defect's images, as Kumagai and Oba's point charges (Phys. Rev. B 89, 195205) in the crystal's calculated static permittivity. Bader charges are from critic2, with the smooth valence density summed in the whole density's basins, so they can differ from all-electron ones. The warm-ups start from neutral atoms' density, which in a charged cell draws a harmless warning from VASP's mixer (BRMIX).", "definitions": "A positive shift is to a higher binding energy. It's that between two peaks of one sample, with one Fermi level, in the limit of few defects. A defect that moves the Fermi level also moves all the peaks together, which isn't counted. A charged defect's own potential is counted, with no screening by free carriers or by a nearby defect of the other sign. The initial-state part is from the Kohn–Sham core level in the ground state, and the screening part is the rest, which is negative where the electrons screen the hole better than at the reference. The final state is the one that an SCF with a closed shell reached, and there are no satellites, widths or intensities. Few atoms lie beside a dilute defect, so a shift doesn't show that its peak could be seen. A small v is a vacancy.", "lab_check": "This method missed its lab check, whose mark was a mean miss of 25%. On 36 shifts of a host's atom with one or two known bonds changed, r²SCAN's mean miss was 0.63 eV, or 56% of the measured shifts' mean size (59% in HSE06 and 52% in PBEsol). Of the 34 that were measured at 0.3 eV or more, it gave 33 the right sign and 1 almost no shift, but it gave the smaller shift of Si–H in silicon the wrong sign. All are lines of O, C, Si, Ge or As, so no metal's line was checked, and none was measured at a lone defect in a bulk crystal. They are of the same bond at a surface, at an interface or in a film, where its strain, screening and charge differ. Our shift was too large in 13 of the 14 where our defect was charged (mostly O–H), and too small in 15 of the 22 where it was neutral. On 6 shifts between two forms of a guest, mostly in heavily doped or implanted samples, r²SCAN's mean miss was 2.55 eV (89%), with every sign right. Most of that miss is from two shifts in SiO₂ between forms of opposite charge, which it made about 2.5 times too large.", "known_error": "In our tests in r²SCAN, a cell about twice as large moved 35 shifts at 16 charged defects by a mean 0.02 eV (1.5% of their mean size) and at most 0.08, and 12 shifts at 6 neutral ones by a mean 0.04 eV (6%) and at most 0.15, at a deep defect in silicon. A cutoff of 600 eV with harder PAW files for the light elements moved 20 shifts by a mean 0.01 eV (0.7%). Like atoms' core levels in the perfect cells differ by up to 0.04 eV, and mostly by under 0.01, so a shift of under 0.1 eV means little. Searching 47 defects again, with three times the random moves, found a state that was over 0.1 eV lower at 5 of their 154 stable charges (3%), all in oxides.", "notes": ["In the search for starts, the same atoms had a lower state as another defect, so this one is metastable.", "In our tests on a few gas molecules, the frozen core of this PAW file for Al put two Al 2p shifts a mean 0.15 eV (12%) off all-electron ΔSCF's in PySCF."], "lines": [{"line": "C 1s", "atom": "C1", "which": "the defect's own C", "neighbours_in_r²SCAN": "3 O at 1.42 to 1.51 Å and 1 Al at 1.98 Å", "Bader_charge_in_r²SCAN_e": 0.88, "against": "the line of C_Al(+1) in the same crystal", "note": "With the hole in the reference the lowest empty level lies only 0.16 eV in r²SCAN and 0.14 eV in PBEsol above the highest filled one, at this k-point. So some charge may have fallen towards that hole, or another final state may lie close by, and this shift is less sure.", "shift_eV": {"r²SCAN": -2.6, "HSE06": -2.84, "PBEsol": -2.21}, "agreement_between_methods": "The three methods agree on the sign. They span 0.63 eV, or 25% of their mean size.", "parts_in_r²SCAN_eV": {"initial_state": -2.72, "screening": 0.12}, "alignment_and_images_included_in_r²SCAN_eV": 0.44, "reference_sites_in_r²SCAN": [{"neighbours": "3 O at 1.30 Å", "Bader_charge_e": 2.31}]}, {"line": "Al 2p", "atom": "Al5", "which": "the Al whose bonds the defect changes most, or one of several such, which is on or near a site of its own, 2.0 Å from the nearest part of the defect", "neighbours_in_r²SCAN": "5 O at 1.84 to 2.04 Å and 1 C at 1.98 Å", "Bader_charge_in_r²SCAN_e": 2.49, "against": "the line of Al in the perfect crystal", "shift_eV": {"r²SCAN": 0.34, "HSE06": 0.34, "PBEsol": 0.31}, "agreement_between_methods": "The three methods agree on the sign. They span 0.03 eV, or 9% of their mean size.", "parts_in_r²SCAN_eV": {"initial_state": 0.47, "screening": -0.13}, "alignment_and_images_included_in_r²SCAN_eV": 0.72, "reference_sites_in_r²SCAN": [{"neighbours": "6 O at 1.86 to 1.97 Å", "Bader_charge_e": 2.51}]}, {"line": "O 1s", "atom": "O4", "which": "the O whose bonds the defect changes most, or one of several such, which is on or near a site of its own, 1.5 Å from the nearest part of the defect", "neighbours_in_r²SCAN": "1 C at 1.51 Å and 3 Al at 1.96 to 2.05 Å", "Bader_charge_in_r²SCAN_e": -1.43, "against": "the line of O in the perfect crystal", "shift_eV": {"r²SCAN": 2.58, "HSE06": 2.62, "PBEsol": 2.53}, "agreement_between_methods": "The three methods agree on the sign. They span 0.09 eV, or 3% of their mean size.", "parts_in_r²SCAN_eV": {"initial_state": 2.94, "screening": -0.36}, "alignment_and_images_included_in_r²SCAN_eV": 0.72, "reference_sites_in_r²SCAN": [{"neighbours": "4 Al at 1.86 to 1.97 Å", "Bader_charge_e": -1.67}]}], "structure_in_r²SCAN": {"shape": "One C lies between the sites, with 3 O at 1.42 to 1.51 Å and 1 Al at 1.98 Å. Of the host's other atoms, these have drawn apart: Al–O from 1.97 to 2.62 Å and Al–O from 1.86 to 2.45 Å.", "largest_force_eV_per_Å": 0.02, "triplet_above_the_closed_shell_at_this_structure_and_k_point_eV": 5.57, "nearest_and_most_shifted_atoms": {"columns": "atom, x, y and z (Å from the defect's middle), Bader charge (e), and initial-state shift (eV; Al 2p, C 1s and O 1s) from its own site in the perfect crystal, or for one of the defect's own atoms from its reference", "rows": ["C1 0.000 0.000 0.000 +0.88 -2.72", "O2 -0.645 1.057 0.693 -1.45 +2.60", "O3 -1.009 -0.504 -0.954 -1.44 +2.90", "O4 0.945 0.660 -0.972 -1.43 +2.94", "Al5 0.527 -0.844 1.709 +2.49 +0.47", "Al6 0.406 -0.701 -2.270 +2.51 +1.21", "Al7 0.427 2.377 0.020 +2.50 +0.99", "Al8 -2.158 0.992 -0.468 +2.50 +1.00", "O9 2.213 -0.587 0.968 -1.67 +0.44", "O10 -0.400 -2.272 0.929 -1.67 +0.49", "O11 1.275 -2.007 -1.293 -1.66 +0.69", "O12 -1.118 2.215 -1.385 -1.67 +0.73", "Al13 -2.027 -2.010 0.096 +2.51 +0.96", "O14 -2.723 -0.449 0.869 -1.67 +0.86", "Al15 2.830 0.705 -0.347 +2.51 +0.88", "O16 2.013 2.017 0.867 -1.67 +0.82", "O17 -0.366 0.640 -3.427 -1.67 +1.02", "O18 1.070 3.394 -1.331 -1.68 +1.13", "O19 -0.418 -1.874 -3.445 -1.67 +1.11", "O20 -3.393 -1.928 -1.295 -1.67 +1.02"]}, "references": {"C_Al(+1)": "One C lies 0.86 Å from a 6-fold site of Al, with 3 O at 1.30 Å."}, "primitive_cell_Å": ["-4.7596 0.0000 0.0000", "2.3798 -4.1219 0.0000", "-2.3798 1.3740 4.3321"], "supercell_matrix": [[-2, -3, -1], [0, 2, -1], [3, 0, -1]], "nearest_image_Å": 12.7}, "run_times": ["r²SCAN relaxation in VASP, with core levels and a triplet's single point, 2 runs (190 to 191 atoms): 473 to 694 s each on 16 vCPUs (AMD EPYC, Intel Xeon).", "r²SCAN relaxation of the perfect cell in VASP, with core levels and Bader charges (190 atoms): 284 s on 16 vCPUs (AMD EPYC).", "r²SCAN single point in VASP, and its Bader charges in critic2, 3 runs (190 to 191 atoms): 193 to 226 s each on 16 vCPUs (AMD EPYC).", "r²SCAN single points without a core hole and with each, in VASP, from a semilocal warm-up, 4 runs (190 to 191 atoms): 305 to 697 s each on 16 vCPUs (AMD EPYC, Intel Xeon).", "HSE06 single point without a core hole, in VASP, from a semilocal warm-up, 3 runs (190 to 191 atoms): 977 to 1,161 s each on 16 vCPUs (AMD EPYC).", "HSE06 single point with a core hole, in VASP, from a semilocal warm-up, 6 runs (190 to 191 atoms): 1,075 to 1,529 s each on 16 vCPUs (AMD EPYC, Intel Xeon).", "PBEsol single points without a core hole and with each, in VASP, from a semilocal warm-up, 4 runs (190 to 191 atoms): 150 to 403 s each on 16 vCPUs (AMD EPYC, Intel Xeon).", "PBEsol single point without a core hole, in VASP, from a semilocal warm-up (190 atoms): 63 s on 16 vCPUs (Intel Xeon)."]}